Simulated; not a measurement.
{"series": "The ions of Sc(O)X, in the gas", "what_changes": "the ligand X", "about": "These values are gathered from the members' own records, and the series may have further members that aren't given here. A pair of members is compared in the methods that have both. The methods disagree on it if two put it in opposite orders, each by more than any stated margin, and it's otherwise too close to tell if one is within that margin. Signs are counted likewise. A percentage is null where the mean size is within the margin. Agreement between methods doesn't show that they're right.", "quantities": [{"quantity": "the vertical ionisation energy, in eV", "methods_and_checks": ["Single points in PySCF, in a triple-zeta basis with diffuse functions (quadruple zeta for CCSD(T)), on ωB97X-D3(BJ) structures, with a shared spin–orbit shift and, unless the value is vertical, zero-point energy. A member may never have been made. The check that follows covers only the members that are marked as within it. On 24 measured vertical ionisation energies of transition metals' compounds (d⁰ and d¹⁰ halides and oxides, metallocenes and two carbonyls), ωB97M-V is off by a mean of 0.22 eV (2.3%), which passes the limit of 5% that was set beforehand, as do its trends."], "members": [{"member": "ScOF (X = F)", "ωB97M-V": 9.98, "PBE0-D3(BJ)": 9.92, "r²SCAN-D4": 9.86, "B2GP-PLYP-D3(BJ)": 10.23, "CCSD(T)": 10.17}, {"member": "ScOCl (X = Cl)", "ωB97M-V": 10.25, "PBE0-D3(BJ)": 9.99, "r²SCAN-D4": 9.83, "B2GP-PLYP-D3(BJ)": 10.51, "CCSD(T)": 10.4}, {"member": "ScOBr (X = Br)", "note": "In B2GP-PLYP-D3(BJ), ScOBr⁺ at the neutral's structure slid away from the electronic state that it started in.", "ωB97M-V": 10.04, "PBE0-D3(BJ)": 9.73, "r²SCAN-D4": 9.56, "B2GP-PLYP-D3(BJ)": 10.42, "CCSD(T)": 10.16}, {"member": "ScO(OH) (X = OH, hydroxo)", "ωB97M-V": 9.5, "PBE0-D3(BJ)": 9.42, "r²SCAN-D4": 9.35, "B2GP-PLYP-D3(BJ)": 9.72, "CCSD(T)": 9.67}], "agreement": {"margin": 0.05, "all methods": {"on_each_member's_sign": {"agree": 4, "disagree": 0}, "on_each_pair's_order": {"agree": 4, "disagree": 1, "too_close_to_tell": 1}}, "PBE0-D3(BJ) against ωB97M-V": {"on_each_member's_sign": {"agree": 4, "disagree": 0}, "on_each_pair's_order": {"agree": 5, "disagree": 1}, "mean_difference": -0.177, "mean_absolute_difference_as_percent_of_the_mean_size": 1.8, "mean_absolute_difference_in_changes_between_members_as_percent_of_their_mean_size": 40.3}, "r²SCAN-D4 against ωB97M-V": {"on_each_member's_sign": {"agree": 4, "disagree": 0}, "on_each_pair's_order": {"agree": 4, "disagree": 1, "too_close_to_tell": 1}, "mean_difference": -0.292, "mean_absolute_difference_as_percent_of_the_mean_size": 2.9, "mean_absolute_difference_in_changes_between_members_as_percent_of_their_mean_size": 58.4}, "B2GP-PLYP-D3(BJ) against ωB97M-V": {"on_each_member's_sign": {"agree": 4, "disagree": 0}, "on_each_pair's_order": {"agree": 6, "disagree": 0}, "mean_difference": 0.278, "mean_absolute_difference_as_percent_of_the_mean_size": 2.8, "mean_absolute_difference_in_changes_between_members_as_percent_of_their_mean_size": 21.2}, "CCSD(T) against ωB97M-V": {"on_each_member's_sign": {"agree": 4, "disagree": 0}, "on_each_pair's_order": {"agree": 5, "disagree": 0, "too_close_to_tell": 1}, "mean_difference": 0.158, "mean_absolute_difference_as_percent_of_the_mean_size": 1.6, "mean_absolute_difference_in_changes_between_members_as_percent_of_their_mean_size": 10.0}}}, {"quantity": "the adiabatic ionisation energy, in eV", "methods_and_checks": ["Single points in PySCF, in a triple-zeta basis with diffuse functions (quadruple zeta for CCSD(T)), on ωB97X-D3(BJ) structures, with a shared spin–orbit shift and, unless the value is vertical, zero-point energy. A member may never have been made. Each ion has the lowest form that any start reached. Other isomers weren't searched for, and may lie lower. The check that follows covers only the members that are marked as within it. On 23 measured adiabatic ionisation energies of transition metals' compounds (small oxides, carbonyls, Cp compounds and three monofluorides), ωB97M-V is off by a mean of 0.22 eV (2.9%), which passes the limit of 5% that was set beforehand, as do its trends."], "members": [{"member": "ScOF (X = F)", "ωB97M-V": 9.27, "PBE0-D3(BJ)": 9.23, "r²SCAN-D4": 9.21, "B2GP-PLYP-D3(BJ)": 9.5, "CCSD(T)": 9.46}, {"member": "ScOCl (X = Cl)", "ωB97M-V": 9.61, "PBE0-D3(BJ)": 9.5, "r²SCAN-D4": 9.46, "B2GP-PLYP-D3(BJ)": 9.82, "CCSD(T)": 9.78}, {"member": "ScOBr (X = Br)", "ωB97M-V": 9.5, "PBE0-D3(BJ)": 9.35, "r²SCAN-D4": 9.25, "B2GP-PLYP-D3(BJ)": 9.63, "CCSD(T)": 9.56}, {"member": "ScO(OH) (X = OH, hydroxo)", "ωB97M-V": 8.73, "PBE0-D3(BJ)": 8.67, "r²SCAN-D4": 8.67, "B2GP-PLYP-D3(BJ)": 8.94, "CCSD(T)": 8.9}], "agreement": {"margin": 0.05, "all methods": {"on_each_member's_sign": {"agree": 4, "disagree": 0}, "on_each_pair's_order": {"agree": 5, "disagree": 0, "too_close_to_tell": 1}}, "PBE0-D3(BJ) against ωB97M-V": {"on_each_member's_sign": {"agree": 4, "disagree": 0}, "on_each_pair's_order": {"agree": 6, "disagree": 0}, "mean_difference": -0.09, "mean_absolute_difference_as_percent_of_the_mean_size": 1.0, "mean_absolute_difference_in_changes_between_members_as_percent_of_their_mean_size": 13.2}, "r²SCAN-D4 against ωB97M-V": {"on_each_member's_sign": {"agree": 4, "disagree": 0}, "on_each_pair's_order": {"agree": 5, "disagree": 0, "too_close_to_tell": 1}, "mean_difference": -0.13, "mean_absolute_difference_as_percent_of_the_mean_size": 1.4, "mean_absolute_difference_in_changes_between_members_as_percent_of_their_mean_size": 23.0}, "B2GP-PLYP-D3(BJ) against ωB97M-V": {"on_each_member's_sign": {"agree": 4, "disagree": 0}, "on_each_pair's_order": {"agree": 6, "disagree": 0}, "mean_difference": 0.195, "mean_absolute_difference_as_percent_of_the_mean_size": 2.1, "mean_absolute_difference_in_changes_between_members_as_percent_of_their_mean_size": 10.5}, "CCSD(T) against ωB97M-V": {"on_each_member's_sign": {"agree": 4, "disagree": 0}, "on_each_pair's_order": {"agree": 6, "disagree": 0}, "mean_difference": 0.148, "mean_absolute_difference_as_percent_of_the_mean_size": 1.6, "mean_absolute_difference_in_changes_between_members_as_percent_of_their_mean_size": 13.6}}}, {"quantity": "the adiabatic electron affinity, in eV", "methods_and_checks": ["Single points in PySCF, in a triple-zeta basis with diffuse functions (quadruple zeta for CCSD(T)), on ωB97X-D3(BJ) structures, with a shared spin–orbit shift and, unless the value is vertical, zero-point energy. A member may never have been made. Each ion has the lowest form that any start reached. Other isomers weren't searched for, and may lie lower. The check that follows covers only the members that are marked as within it. On 36 measured adiabatic electron affinities of transition metals' compounds (mostly oxides and carbonyls, with only two halides), ωB97M-V is off by a mean of 0.20 eV (9.8%), which passes the limit of 12% that was set beforehand, as do its trends."], "members": [{"member": "ScOF (X = F)", "ωB97M-V": 1.11, "PBE0-D3(BJ)": 1.26, "r²SCAN-D4": 1.2, "B2GP-PLYP-D3(BJ)": 1.25, "CCSD(T)": 1.3}, {"member": "ScOCl (X = Cl)", "ωB97M-V": 1.24, "PBE0-D3(BJ)": 1.38, "r²SCAN-D4": 1.34, "B2GP-PLYP-D3(BJ)": 1.37, "CCSD(T)": 1.41}, {"member": "ScOBr (X = Br)", "ωB97M-V": 1.28, "PBE0-D3(BJ)": 1.42, "r²SCAN-D4": 1.38, "B2GP-PLYP-D3(BJ)": 1.4, "CCSD(T)": 1.45}, {"member": "ScO(OH) (X = OH, hydroxo)", "ωB97M-V": 0.88, "PBE0-D3(BJ)": 1.04, "r²SCAN-D4": 1.0, "B2GP-PLYP-D3(BJ)": 1.02, "CCSD(T)": 1.07}], "agreement": {"margin": 0.05, "all methods": {"on_each_member's_sign": {"agree": 4, "disagree": 0}, "on_each_pair's_order": {"agree": 5, "disagree": 0, "too_close_to_tell": 1}}, "PBE0-D3(BJ) against ωB97M-V": {"on_each_member's_sign": {"agree": 4, "disagree": 0}, "on_each_pair's_order": {"agree": 5, "disagree": 0, "too_close_to_tell": 1}, "mean_difference": 0.147, "mean_absolute_difference_as_percent_of_the_mean_size": 13.1, "mean_absolute_difference_in_changes_between_members_as_percent_of_their_mean_size": 5.3}, "r²SCAN-D4 against ωB97M-V": {"on_each_member's_sign": {"agree": 4, "disagree": 0}, "on_each_pair's_order": {"agree": 5, "disagree": 0, "too_close_to_tell": 1}, "mean_difference": 0.102, "mean_absolute_difference_as_percent_of_the_mean_size": 9.1, "mean_absolute_difference_in_changes_between_members_as_percent_of_their_mean_size": 6.8}, "B2GP-PLYP-D3(BJ) against ωB97M-V": {"on_each_member's_sign": {"agree": 4, "disagree": 0}, "on_each_pair's_order": {"agree": 5, "disagree": 0, "too_close_to_tell": 1}, "mean_difference": 0.132, "mean_absolute_difference_as_percent_of_the_mean_size": 11.8, "mean_absolute_difference_in_changes_between_members_as_percent_of_their_mean_size": 5.3}, "CCSD(T) against ωB97M-V": {"on_each_member's_sign": {"agree": 4, "disagree": 0}, "on_each_pair's_order": {"agree": 5, "disagree": 0, "too_close_to_tell": 1}, "mean_difference": 0.18, "mean_absolute_difference_as_percent_of_the_mean_size": 16.0, "mean_absolute_difference_in_changes_between_members_as_percent_of_their_mean_size": 6.0}}}, {"quantity": "the peak of the total cross section for ionisation by electrons, in Å²", "methods_and_checks": ["The binary-encounter-Bethe (BEB) model, on PySCF's Hartree–Fock orbitals with its threshold moved to DFT's ionisation energy, or on G₀W₀'s levels from ωB97X-D3(BJ). Both have core potentials beyond Ne. On 1 measured peak cross section of a transition metal's compound, BEB on Hartree–Fock's levels is off by 0.30 Å² (2.0%), but that is too few to judge."], "members": [{"member": "ScOF (X = F)", "BEB on Hartree–Fock's levels": 6.39, "BEB on G₀W₀'s levels": 7.25}, {"member": "ScOCl (X = Cl)", "BEB on Hartree–Fock's levels": 8.55, "BEB on G₀W₀'s levels": 9.44}, {"member": "ScOBr (X = Br)", "BEB on Hartree–Fock's levels": 9.35, "BEB on G₀W₀'s levels": 10.3}, {"member": "ScO(OH) (X = OH, hydroxo)", "BEB on Hartree–Fock's levels": 7.55, "BEB on G₀W₀'s levels": 8.53}], "agreement": {"BEB on G₀W₀'s levels against BEB on Hartree–Fock's levels": {"on_each_member's_sign": {"agree": 4, "disagree": 0}, "on_each_pair's_order": {"agree": 6, "disagree": 0}, "mean_difference": 0.92, "mean_absolute_difference_as_percent_of_the_mean_size": 11.6, "mean_absolute_difference_in_changes_between_members_as_percent_of_their_mean_size": 4.3}}}, {"quantity": "the mean static electronic polarisability, in Å³", "methods_and_checks": ["ωB97M-V without its VV10 term, in PySCF, with all electrons in x2c-TZVPPall and diffuse functions. The polarisability is the electronic part alone, from the dipole in small static fields. The check that follows covers only the members that are marked as within it. On 16 measured polarisabilities (of hydrides, halides, three metallocenes and OsO4), ωB97M-V is off by a mean of 0.31 Å³ (3.6%), which passes the limit of 6% that was set beforehand, as do its trends."], "members": [{"member": "ScOF (X = F)", "ωB97M-V": 4.41}, {"member": "ScOCl (X = Cl)", "ωB97M-V": 6.81}, {"member": "ScOBr (X = Br)", "ωB97M-V": 8.12}, {"member": "ScO(OH) (X = OH, hydroxo)", "ωB97M-V": 5.44}]}]}